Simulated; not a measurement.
{"formula": "Pt2Ge3", "space_group": "Pnma", "property": "phonon spectrum", "method": {"name": "harmonic phonons by finite displacements in r²SCAN", "program": "Our DFT code for the forces and phonopy 4.13 for the interpolation, with our own scripts for the force constants and sums", "known_error": "In our tests of r²SCAN, 11 of 136 crystals with a measured structure had an imaginary mode, and in 7 crystals whose lowest mode was at 20i to 73i cm⁻¹, VASP's lay within 9 cm⁻¹ of it."}, "notes": ["The force constants are from frozen waves at 12 distinct wavevectors, on a superlattice that is at least 12 Å across.", "The k-mesh stands for a supercell 37 Å across, and not the 48 or more that we aim at in a metal, to keep within our limits on one calculation's memory and time.", "The electrons are smeared by 0.15 eV, which weakens any anomaly that comes from the Fermi surface.", "The zone's boundary is listed only where a wave doubles the cell.", "In a metal an imaginary mode can depend on the functional: in our test on a compound without moments, one of about 70i cm⁻¹ in r²SCAN was a real 75 in PBEsol.", "The k-points can move a metal's low modes far: in our tests a denser mesh raised one by half in one metal, and made a large imaginary one real in another.", "The dispersion's lines are in the reciprocal axes of the conventional cell, and run from Γ up to the wave that doubles the primitive cell. A point with * is interpolated, which is least sure for the lowest branches, and can make a real mode imaginary. A mode with * that lies below the lowest calculated one may be the interpolation's own error.", "A negative frequency is an imaginary one.", "Wavevectors q are in the reciprocal axes of the conventional cell.", "The values leave out spin–orbit coupling."], "caution": "Some of these results are doubtful; see the notes after them.", "values": {"has_imaginary_modes": true, "most_imaginary_frequency_cm-1": -36, "most_imaginary_at": "q = (0, 1/2, 1/2)", "highest_frequency_cm-1": 256, "optical_frequencies_at_gamma_cm-1": [48, 51, 57, 59, 72, 74, 78, 81, 83, 85, 86, 90, 92, 102, 103, 104, 106, 113, 115, 121, 123, 135, 137, 137, 137, 145, 146, 146, 149, 154, 154, 155, 155, 156, 157, 158, 161, 169, 173, 174, 176, 188, 189, 192, 192, 216, 218, 224, 226, 230, 240, 243, 244, 246, 247, 249, 256], "frequencies_at_zone_boundary_cm-1": {"q = (0, 1/2, 1/2)": [-36, -36, -18, -18, 49, 49, 54, 54, 87, 87, 93, 93, 100, 100, 100, 100, 102, 102, 108, 108, 109, 109, 118, 118, 132, 132, 141, 141, 144, 144, 146, 146, 174, 174, 174, 174, 183, 183, 184, 184, 193, 193, 194, 194, 201, 201, 205, 205, 224, 224, 229, 229, 233, 233, 234, 234, 239, 239, 240, 240], "q = (0, 1/2, 0)": [-36, -36, -33, -33, 50, 50, 65, 65, 78, 78, 78, 78, 88, 88, 96, 96, 103, 103, 104, 104, 105, 105, 112, 112, 138, 138, 142, 142, 150, 150, 155, 155, 174, 174, 175, 175, 184, 184, 184, 184, 195, 195, 197, 197, 201, 201, 201, 201, 220, 220, 226, 226, 230, 230, 232, 232, 238, 238, 238, 238], "q = (1/2, 1/2, 0)": [-35, -35, -35, -35, 58, 58, 58, 58, 78, 78, 78, 78, 92, 92, 92, 92, 104, 104, 104, 104, 109, 109, 109, 109, 140, 140, 140, 140, 153, 153, 153, 153, 174, 174, 174, 174, 184, 184, 184, 184, 196, 196, 196, 196, 201, 201, 201, 201, 223, 223, 223, 223, 231, 231, 231, 231, 238, 238, 238, 238], "q = (1/2, 1/2, 1/2)": [-32, -32, -32, -32, 52, 52, 52, 52, 89, 89, 89, 89, 100, 100, 100, 100, 107, 107, 107, 107, 112, 112, 112, 112, 137, 137, 137, 137, 146, 146, 146, 146, 174, 174, 174, 174, 184, 184, 184, 184, 193, 193, 193, 193, 203, 203, 203, 203, 226, 226, 226, 226, 234, 234, 234, 234, 240, 240, 240, 240], "q = (1/2, 0, 0)": [28, 28, 28, 28, 44, 44, 68, 68, 76, 76, 79, 79, 84, 84, 94, 94, 104, 104, 109, 109, 111, 111, 122, 122, 136, 136, 137, 137, 146, 146, 147, 147, 155, 155, 155, 155, 156, 156, 159, 159, 171, 171, 175, 175, 188, 188, 192, 192, 217, 217, 225, 225, 233, 233, 244, 244, 247, 247, 252, 252], "q = (0, 0, 1/2)": [53, 53, 65, 65, 66, 66, 70, 70, 73, 73, 78, 78, 81, 81, 85, 85, 105, 105, 113, 113, 119, 119, 128, 128, 138, 138, 138, 138, 143, 143, 145, 145, 147, 147, 150, 150, 156, 156, 158, 158, 172, 172, 175, 175, 198, 198, 201, 201, 220, 220, 226, 226, 234, 234, 240, 240, 242, 242, 244, 244], "q = (1/2, 0, 1/2)": [57, 57, 59, 59, 65, 65, 69, 69, 77, 77, 79, 79, 80, 80, 84, 84, 106, 106, 109, 109, 123, 123, 126, 126, 138, 138, 138, 138, 143, 143, 144, 144, 147, 147, 150, 150, 156, 156, 158, 158, 172, 172, 175, 175, 198, 198, 201, 201, 220, 220, 225, 225, 236, 236, 239, 239, 243, 243, 243, 243]}, "dispersion_cm-1": {"(ζ, 0, 0)": {"ζ = 0": [0, 0, 0, 48, 51, 57, 59, 72, 74, 78, 81, 83, 85, 86, 90, 92, 102, 103, 104, 106, 113, 115, 121, 123, 135, 137, 137, 137, 145, 146, 146, 149, 154, 154, 155, 155, 156, 157, 159, 161, 169, 173, 174, 176, 188, 189, 192, 192, 216, 218, 224, 226, 230, 240, 243, 244, 246, 247, 249, 256], "ζ = 1/4*": [14, 14, 22, 40, 42, 62, 62, 67, 73, 78, 80, 83, 83, 84, 92, 94, 102, 105, 106, 106, 112, 114, 121, 123, 135, 136, 137, 137, 145, 146, 146, 148, 154, 154, 155, 156, 156, 157, 159, 160, 170, 172, 174, 175, 188, 189, 192, 192, 216, 217, 224, 226, 231, 237, 243, 244, 247, 248, 249, 255], "ζ = 1/2": [28, 28, 28, 28, 44, 44, 68, 68, 76, 76, 79, 79, 84, 84, 94, 94, 104, 104, 109, 109, 111, 111, 122, 122, 136, 136, 137, 137, 146, 146, 147, 147, 155, 155, 155, 155, 156, 156, 159, 159, 171, 171, 175, 175, 188, 188, 192, 192, 217, 217, 225, 225, 233, 233, 244, 244, 247, 247, 252, 252]}, "(0, ζ, 0)": {"ζ = 0": [0, 0, 0, 48, 51, 57, 59, 72, 74, 78, 81, 83, 85, 86, 90, 92, 102, 103, 104, 106, 113, 115, 121, 123, 135, 137, 137, 137, 145, 146, 146, 149, 154, 154, 155, 155, 156, 157, 159, 161, 169, 173, 174, 176, 188, 189, 192, 192, 216, 218, 224, 226, 230, 240, 243, 244, 246, 247, 249, 256], "ζ = 1/4": [28, 46, 48, 61, 64, 65, 67, 72, 73, 80, 83, 85, 88, 91, 97, 98, 99, 101, 105, 106, 107, 110, 120, 121, 138, 140, 143, 144, 151, 152, 152, 153, 160, 162, 162, 163, 175, 177, 177, 181, 186, 187, 187, 188, 192, 194, 195, 196, 219, 219, 223, 228, 228, 233, 237, 240, 241, 244, 244, 244], "ζ = 11/24*": [-37, -33, -30, -20, 49, 53, 65, 66, 75, 76, 80, 81, 87, 90, 93, 98, 101, 102, 104, 105, 107, 107, 112, 112, 138, 138, 141, 144, 149, 151, 154, 155, 173, 173, 174, 175, 183, 183, 184, 184, 194, 195, 196, 196, 201, 201, 201, 202, 220, 220, 224, 227, 229, 230, 231, 233, 238, 238, 239, 239], "ζ = 1/2": [-36, -36, -33, -33, 50, 50, 65, 65, 78, 78, 78, 78, 88, 88, 96, 96, 103, 103, 104, 104, 105, 105, 112, 112, 138, 138, 142, 142, 150, 150, 155, 155, 174, 174, 175, 175, 184, 184, 184, 184, 195, 195, 197, 197, 201, 201, 201, 201, 220, 220, 226, 226, 230, 230, 232, 232, 238, 238, 238, 238]}, "(0, 0, ζ)": {"ζ = 0": [0, 0, 0, 48, 51, 57, 59, 72, 74, 78, 81, 83, 85, 86, 90, 92, 102, 103, 104, 106, 113, 115, 121, 123, 135, 137, 137, 137, 145, 146, 146, 149, 154, 154, 155, 155, 156, 157, 159, 161, 169, 173, 174, 176, 188, 189, 192, 192, 216, 218, 224, 226, 230, 240, 243, 244, 246, 247, 249, 256], "ζ = 1/4*": [28, 36, 54, 56, 58, 60, 60, 72, 76, 79, 80, 83, 85, 87, 87, 91, 95, 98, 105, 113, 117, 118, 123, 128, 136, 137, 138, 138, 142, 142, 148, 148, 151, 151, 153, 154, 155, 155, 159, 160, 170, 173, 174, 176, 191, 195, 196, 197, 219, 221, 222, 226, 231, 240, 242, 242, 243, 245, 247, 251], "ζ = 1/2": [53, 53, 65, 65, 66, 66, 70, 70, 73, 73, 78, 78, 81, 81, 85, 85, 105, 105, 113, 113, 119, 119, 128, 128, 138, 138, 138, 138, 143, 143, 145, 145, 147, 147, 150, 150, 156, 156, 158, 158, 172, 172, 175, 175, 198, 198, 201, 201, 220, 220, 226, 226, 234, 234, 240, 240, 242, 242, 244, 244]}}, "density_of_states": {"bin_width_cm-1": 20, "percent_of_modes": [0, 1, 5, 8, 12, 11, 6, 13, 9, 11, 4, 13, 6], "percent_imaginary": 1.2}, "mean_frequency_cm-1": null, "zero_point_energy_meV_per_atom": null, "vibrational_entropy_J_per_K_mol_atoms": null, "isochoric_heat_capacity_J_per_K_mol_atoms": null}, "structure": {"cell": {"a": 16.414, "b": 3.452, "c": 6.212}, "sites": [["Pt", "4c", 0.0067, 0.25, 0.1964], ["Pt", "4c", 0.3295, 0.25, 0.2077], ["Ge", "4c", 0.0707, 0.25, 0.5621], ["Ge", "4c", 0.2682, 0.25, 0.8401], ["Ge", "4c", 0.3883, 0.25, 0.5885]], "relaxed_in": "r²SCAN", "starting_structure": "a calculated one from the Materials Project"}, "ground_state": {"method": "r²SCAN", "program": "our DFT code", "energy_above_hull_meV_per_atom": 0, "magnetic_order": "none"}, "notes_on_the_results": {"notes": ["The imaginary modes weren't calculated again with more k-points, although too few can make one where the bands are steep.", "There are imaginary modes at 4 of the 12 wavevectors that were calculated. The lowest calculated mode is 36i cm⁻¹ at q = (0, 1/2, 1/2). It has 71% of its kinetic energy on Pt and 29% on Ge. Pt moves furthest. So the crystal, as calculated, would distort at 0 K, unless zero-point motion prevents it. Heat can make such a structure stable, which harmonic phonons can't show.", "The sums over the modes don't count as values, since they need every mode to be real. With every imaginary mode, which is 1.2% of all, taken as a real one of the same size, the sums over the zone give a mean frequency of 147 cm⁻¹, a zero-point energy of 27.4 meV per atom, and at 298 K an entropy of 36.9 and a heat capacity of 23.8 J/(K·mol of atoms). The lowest gap in the spectrum runs from 205 to 216 cm⁻¹.", "The remaining notes are on the crystal's structure and ground state.", "An estimate puts this formula's other structure higher. It rests on a stored DFT result in ABINIT's r²SCAN, shifted by a fit to the scale of our DFT code's r²SCAN. Only the shift depends on a structure that a learned potential relaxed."]}, "run_times": {"this_property": ["Our DFT code, r²SCAN single point (20 atoms, 128 k-points): 44 s on 4 vCPUs (AMD EPYC).", "Our DFT code, r²SCAN single point, 114 runs: from 30 s (20 atoms, 128 k-points) to 4.3 min (80 atoms, 32 k-points) on 16 vCPUs (AMD EPYC), summing to 3.9 h.", "phonopy, phonon spectrum and thermal properties from given force constants (20 atoms): 3 s on 4 vCPUs (AMD EPYC).", "phonopy, phonon density of states from given force constants (20 atoms): 3 s on 4 vCPUs (AMD EPYC).", "phonopy, phonon dispersion from given force constants (20 atoms): 2 s on 4 vCPUs (AMD EPYC).", "Together these used 63 vCPU-hours."]}}